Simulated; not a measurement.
{"formula": "SrLaTe2", "space_group": "R-3m", "property": "plasma frequency and Fermi velocity", "method": {"name": "r²SCAN+rVV10", "program": "The DFT code and BoltzTraP2 26.3.1", "known_error": "In our tests on 28 metals, its plasma frequencies missed the measured ones by 13% in the median and were mostly too high, most of all in the magnets Fe and FeSn, at 1.7 and 2.6 times the measured."}, "notes": ["BoltzTraP2 interpolated the bands from 396 irreducible k-points. The sums over the Fermi surface are at 300 K, without spin–orbit coupling. The plasma frequency is Drude's, unscreened. All electrons are taken to have one mean free path λ, which isn't calculated. Correlations that make electrons heavier are left out."], "caution": "The crystal's structure or ground state is in some doubt; see the notes after the results.", "values": {"plasma_frequency_eV": 3.49, "rms_fermi_velocity_1e5_m_per_s": 5.76, "resistivity_times_mean_free_path_1e-16_ohm_m2": 24.2, "lowest_plasma_frequency_eV": 3.11, "highest_plasma_frequency_eV": 3.66, "resistivity_times_mean_free_path_along_best_axis_1e-16_ohm_m2": 22.3, "resistivity_times_mean_free_path_along_worst_axis_1e-16_ohm_m2": 29.1}, "structure": {"cell": {"a": 4.593, "c": 22.996}, "sites": [["Sr", "3a", 0, 0, 0], ["La", "3b", 0, 0, 0.5], ["Te", "6c", 0, 0, 0.2489]], "relaxed_in": "r²SCAN+rVV10", "starting_structure": "a calculated one from the Alexandria database"}, "ground_state": {"method": "r²SCAN+rVV10", "program": "dft", "energy_above_hull_meV_per_atom": 41, "magnetic_order": "none"}, "notes_on_the_results": {"notes": ["The plasma frequency is 3.66 eV in the ab plane and 3.11 along c, with a root mean square of 3.49. On their own k-mesh, these sums have 0.49 states per eV and atom at the Fermi level.", "The resistivity times λ is 22.3 × 10⁻¹⁶ Ω m² in the ab plane and 29.1 along c, with a harmonic mean of 24.2.", "The remaining notes are on the crystal's structure and ground state.", "Another structure of this formula, one from Alexandria in space group P-3m1, lies 29 meV per atom below the crystal."]}, "run_times": {"this_property": ["r²SCAN+rVV10 single point with band energies, 2 runs (4 atoms, 392 k-points): 17 s (bands at 58 k-points) and 26 s (bands at 144 k-points) on 4 vCPUs (Intel Xeon).", "r²SCAN+rVV10 single point with band energies, 3 runs (4 atoms, 392 k-points): from 8 s (bands at 396 k-points) to 12 s (bands at 320 k-points) on 16 vCPUs (Intel Xeon), summing to 30 s.", "BoltzTraP2, band interpolation and Boltzmann transport, 3 runs (4 atoms, 3 bands): from 5 s (58 irreducible k-points) to 5 s (396 irreducible k-points) on 4 vCPUs (AMD EPYC), summing to 15 s.", "Together these used 12 vCPU-minutes."]}}